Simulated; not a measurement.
{"formula": "Bi3(TeO6)(BO3)", "space_group": "P6_3", "property": "point defect", "of": {"defect": "Si on B's site"}, "method": {"name": "r²SCAN supercell at one k-point, searched from several starting structures in PBEsol, corrected for its size, and set against HSE06's band edges", "program": "VASP 6.6.1, with our DFT code for the band edges and the permittivity, and pydefect 0.10.1 for the correction", "known_error": "Twenty donors' levels were 0.15 eV from measured ones on average, but the seven deeper than 0.1 eV were 0.4 off and the worst 1.4; formation energies were 0.5 eV off for Schottky and Frenkel pairs, nearly all in halides, and a like calculation of neutral oxygen vacancies was 0.8 eV off."}, "notes": ["Charges from +1 to −1 were calculated, in a supercell of 84 atoms whose images lie 10.6 Å apart. There, at one mean-value k-point, away from Γ, VASP relaxed ten defect structures with PBEsol, and then, with r²SCAN, the best at each charge that the defect held. A relaxation stops, often at its first step in the second functional, once it is predicted to gain under 4 meV more in the first or 8 meV in the second, and that gain is counted. One that runs out of steps may have up to 50 meV left. The size correction (after Kumagai and Oba) uses a static permittivity of 18 to 44 by axis.", "Only the nearest neighbours are listed, so longer bonds may be left out. In such a compound of Bi, HSE06's gap may be too wide as well as too narrow, and the levels' depths err with it. The edges' error also passes into the formation energies of charged states, and of those with a shallow or localised carrier.", "The remaining notes are on the crystal's structure and ground state.", "With spin–orbit coupling a gap in r²SCAN is usually too narrow, so it needn't be nearer the real one than the gap without."], "caution": "Some of these results are doubtful; see the notes after them.", "structure": {"cell": {"a": 8.798, "c": 5.87}, "sites": [["Bi", "6c", 0.0491, 0.3466, 0], ["B", "2a", 0, 0, 0.1851], ["Te", "2b", "1/3", "2/3", 0.5275], ["O", "6c", 0.079, 0.1799, 0.6798], ["O", "6c", 0.1249, 0.5842, 0.7161], ["O", "6c", 0.2141, 0.7538, 0.3395]], "relaxed_in": "r²SCAN", "starting_structure": "a measured one from the Crystallography Open Database"}, "values": {"host_band_gap_eV": 4.03, "stable_charges": [1, -1], "transition_levels": [{"charges": "+1/-1", "above_valence_band_eV": 2.82, "below_conduction_band_eV": 1.21}], "formation_energy_with_fermi_level_at_valence_band_top_eV": {"+1": 0.74, "0": 3.71, "-1": 6.38}, "formation_energy_with_fermi_level_in_mid_gap_eV": 2.76, "growth_for_these_energies": {"favours_the_defect": "most", "chemical_potentials_from_elements_at_0_K_eV": {"Si": -6.74, "B": -5.01}, "in_equilibrium_with": ["solid Bi₆Te₂O₁₅", "solid Bi₄Si₃O₁₂ from the Materials Project", "solid BiTeO₄ from the Materials Project", "solid Bi₂O(TeO₃)₂ from the Materials Project"]}, "capture_of_a_carrier": {"charge_before": -1, "captures": "hole", "zero_phonon_line_eV": 2.68, "relaxation_energy_eV": 1.26, "mean_phonon_energy_meV": 78, "huang_rhys_factor": 16.1, "classical_barrier_to_nonradiative_capture_eV": 0.4, "emission_peak_if_radiative_eV": 1.42, "emission_width_at_300_K_eV": 0.77}}, "ground_state": {"method": "r²SCAN", "program": "our DFT code", "energy_above_hull_meV_per_atom": 0, "magnetic_order": "none"}, "notes_on_the_results": {"notes": ["Aligned by the mean electrostatic potential, HSE06's valence-band top lies 0.51 eV below r²SCAN's, and its conduction-band bottom 0.21 eV above r²SCAN's, whose gap is 3.31 eV with the supercell's settings. These values leave out spin–orbit coupling, which narrows the ground state's gap by 0.45 eV. Unless it is said below, a deep level stays put while those edges move, so its depth changes by that edge's shift.", "The level (+1/−1) takes more than one electron at once (negative U), and there the charge 0 lies 0.14 eV higher.", "At a charge of +1, it has 3 O at 1.56 Å, where B had 3 O at 1.37 Å. At a charge of −1, it has 3 O at 1.65 Å, where B had 3 O at 1.37 Å, and lies 0.5 Å off the site.", "At a charge of −1 the defect can capture a hole from the valence-band top, which frees 2.68 eV. The atoms then move, by 3.0 amu^½ Å in mass-weighted distance, and give 1.26 eV to phonons, so the emission peaks at 1.42 eV. Of that relaxation, 0.26 eV is the correction for the cell's size, mostly for the ions' polarisation beyond it. The motion and its forces are only those within the cell. By the forces that set off that motion, the phonons' mean energy is 78 meV, and so the Huang–Rhys factor is 16. That makes the band 0.74 eV wide at half its height in the cold, and 0.77 eV at 300 K. The two states' parabolas cross 0.40 eV up, which is the classical barrier to capture without light. Any error in HSE06's gap passes into these energies. This capture is at the level (0/−1), 2.68 eV above the valence-band top and 1.35 eV below the conduction-band bottom. That isn't among the levels above, since the state at a charge of 0 misses being stable by 0.14 eV where it comes nearest. In that state, with one unpaired electron, it has 3 O at 1.62 Å, where B had 3 O at 1.37 Å, and lies 0.4 Å off the site. Stiff modes rule the phonons' mean energy, so the Huang–Rhys factor is a lower bound. The hole is taken from its band's edge, though by this method it first traps itself in this crystal, by 0.33 eV, which would lower the zero-phonon line by as much. In our tests in GaN, this method's emission peaks were 0.15 to 0.9 eV too low.", "O₂ is taken as no richer than at 1000 K and 1 bar, and all else is at 0 K. The supercell's shape and volume were held, and the strain around this Si reaches its images, so the formation energies may be too high or too low.", "The remaining notes are on the crystal's structure and ground state.", "Without spin–orbit coupling, a wide gap in r²SCAN of an oxide of Bi is typically within about 10% of the measured edge of absorption."]}, "run_times": {"this_property": ["Our DFT code, HSE06 single point with band energies (28 atoms, 36 k-points, bands at 4 k-points): 3.6 min on 16 vCPUs (AMD EPYC).", "Our DFT code, r²SCAN single point with band energies (28 atoms, 80 k-points, bands at 4 k-points): 34 s on 4 vCPUs (AMD EPYC).", "Our DFT code, r²SCAN DFPT Γ-point phonons, permittivity and Born charges with their ground state (28 atoms, 36 k-points, further k-points of its own for the field's response): 1.8 min on 16 vCPUs (AMD EPYC).", "pydefect, finite-size charge corrections, 10 runs: 2 to 3 s each on 4 vCPUs, summing to 25 s.", "Its runs, timed or not, include those on the perfect crystal, and any on an element, but not those behind its hull of competing phases."]}}